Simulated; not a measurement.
{"formula": "Ag2OF", "space_group": "Imma", "property": "orbital make-up of the electronic states", "method": {"name": "r²SCAN, with Löwdin's projections of the states", "program": "our DFT code", "known_error": "In our tests on 61 crystals, our DFT code and VASP agreed within 0.05 eV on a centre and 1 point on a share nine times in ten, but another choice of orbitals often changes a share by 10 to 60% of itself, and typically moves a centre by 0.1 eV, or by 0.3 for an early metal's d and 0.7 for a metal's p."}, "notes": ["Our DFT code projects the states on free atoms' orbitals, made orthogonal by Löwdin's method, and our own script averages over energy, so counts and shares are approximate.", "A shell's centre is the mean energy of the middle 80% of its filled states, over all its element's atoms, and its marks are the means around their 10% and 90% points. Its count includes its share of the bonds, so a formally empty shell has one too.", "What a shell has below the lowest energy that is counted, as in the 2s bands of N, O and F, is left out, so its count can be short.", "Energies are from the Fermi level, and states are counted down to −12 eV. A shell may have gaps between its marks, so its centre is a mean and needn't be a level. Weight in a distant band can pull a mark far out, and the centre too.", "Densities of states are of both spins, and are converged to about 5%, except beside narrow peaks and in dips. Those at the Fermi level are averaged over about 0.1 eV, so beside a steep edge they take in its tail.", "The rest of the states lies in shells that aren't named, such as most elements' outer s, or in no orbital, as between the atoms. Most metals' empty p shells aren't projected on, so their neighbours' counts and shares take in part of that weight.", "The remaining notes are on the crystal's structure and ground state.", "Without a U, r²SCAN can turn an insulating oxide or halide with moments into a metal.", "r²SCAN can give a metal moments that are too large, or that the real one lacks, and can choose the wrong order."], "caution": "The crystal's structure or ground state is in some doubt; see the notes after the results.", "values": {"filled_shells": {"Ag 4d": {"electrons_per_atom": 9.6, "centre_eV": -3.07, "lower_mark_eV": -5.4, "upper_mark_eV": -1.5}, "O 2p": {"electrons_per_atom": 5.0, "centre_eV": -3.66, "lower_mark_eV": -6.1, "upper_mark_eV": -0.8}, "F 2p": {"electrons_per_atom": 5.7, "centre_eV": -4.47, "lower_mark_eV": -6.0, "upper_mark_eV": -1.9}}, "states_at_the_fermi_level_per_eV_per_atom": 0.069, "mean_states_per_eV_per_atom_in_ranges_from_the_fermi_level": {"−1.5 to 0 eV": 0.56, "−0.3 to 0 eV": 0.29, "0 to 0.3 eV": 0.2, "0 to 1.5 eV": 0.2}, "shares_at_the_fermi_level_percent": {"Ag 4d": 47, "O 2p": 38, "F 2p": 7, "the rest": 8}, "states_at_the_fermi_level_per_eV_per_atom_of_its_element": {"Ag 4d": 0.065, "O 2p": 0.1, "F 2p": 0.018}}, "structure": {"cell": {"a": 4.319, "b": 4.793, "c": 10.802}, "sites": [["Ag", "4e", 0, 0.25, 0.1415], ["Ag", "4e", 0, 0.25, 0.6567], ["O", "4e", 0, 0.25, 0.3399], ["F", "4e", 0, 0.25, 0.9418]], "relaxed_in": "r²SCAN", "starting_structure": "a calculated one from the Alexandria database"}, "ground_state": {"method": "r²SCAN", "program": "our DFT code", "energy_above_hull_meV_per_atom": 73, "magnetic_order": "antiferromagnetic"}, "notes_on_the_results": {"notes": ["Within 1.5 eV of the Fermi level the density of states, per eV and atom and averaged over about 0.1 eV, is highest (1.01) at −1.40 eV. Within 1.5 eV of the Fermi level it is lowest (0.043) at +1.00 eV.", "The remaining notes are on the crystal's structure and ground state.", "In its magnetic order, a distortion strains the crystal by up to 0.2% and shifts atoms by up to 0.01 Å, which is averaged out in the structure that is given."]}, "run_times": {"this_property": ["Our DFT code, r²SCAN single point with density of states (16 atoms, 294 k-points, 1,440-point k-mesh for the density of states, spin-polarised): 3.4 min on 16 vCPUs (Intel Xeon)."]}}